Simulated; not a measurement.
{"formula": "CsLiHfF6", "space_group": "P-31c", "property": "effective masses", "method": {"name": "r²SCAN without spin–orbit coupling or phonons, as the bare bands' conductivity masses, averaged over each edge's carriers at 300 K", "program": "The DFT code and BoltzTraP2 26.3.1", "known_error": "We have no test on bands as narrow as its holes', whose masses depend strongly on the functional, and whose real carriers often hop as small polarons, while in our tests the electrons' masses of 12 semiconductors were 8% off HSE06's."}, "notes": ["A carrier's mass is the harmonic mean over directions.", "The distance to the next band is the least at one k-point, among the states within 0.1 eV of the edge.", "A density-of-states mass gives the effective density of states at 300 K, and can lie under the conductivity mass where a band isn't parabolic.", "The remaining notes are on the crystal's structure and ground state.", "The gap of a halide in r²SCAN is typically 25 to 35% too narrow, by our tests."], "structure": {"cell": {"a": 5.429, "c": 13.047}, "sites": [["Cs", "2b", 0, 0, 0], ["Li", "2c", "1/3", "2/3", 0.25], ["Hf", "2d", "2/3", "1/3", 0.25], ["F", "12i", 0.0061, 0.3936, 0.6628]], "relaxed_in": "r²SCAN", "starting_structure": "a calculated one from the Alexandria database"}, "values": {"electron_mass_mₑ": 0.61, "electron_masses_by_direction_mₑ": {"in the ab plane": 0.58, "along c": 0.66}, "electron_density_of_states_mass_mₑ": 0.6, "effective_density_of_conduction_states_at_300_K_per_cm3": 1.2e+19, "conduction_bottom_at": "Γ", "distance_to_the_next_conduction_band_eV": 0.47, "hole_mass_mₑ": 4.4, "hole_masses_by_direction_mₑ": {"in the ab plane": 6.2, "along c": 2.8}, "hole_density_of_states_mass_mₑ": 3.6, "effective_density_of_valence_states_at_300_K_per_cm3": 1.7e+20, "valence_top_at": "Γ", "distance_to_the_next_valence_band_eV": 0.02}, "ground_state": {"method": "r²SCAN", "program": "dft", "energy_above_hull_meV_per_atom": 33, "magnetic_order": "none"}, "run_times": {"this_property": ["r²SCAN single point with band energies, 5 runs (18 atoms, 48 k-points): from 5 s (bands at 35 k-points) to 42 s (bands at 320 k-points) on 16 vCPUs, summing to 1.8 min.", "r²SCAN single point with band energies (18 atoms, 48 k-points, bands at 12 k-points): 23 s on 4 vCPUs (Intel Xeon).", "BoltzTraP2, band interpolation and Boltzmann transport (18 atoms, 12 bands, 177 irreducible k-points): 23 s on 4 vCPUs (AMD EPYC).", "Together these used 32 vCPU-minutes."]}}